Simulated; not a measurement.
{"formula": "K3Cr11S18", "space_group": "C2/m", "property": "dielectric response", "method": {"name": "r²SCAN finite displacements for the vibrations and the Born charges, by forces and Berry phases, and PBEsol+U (U = 2.8 eV on Cr) perturbation theory for the electronic permittivity, at 0 K, in its magnetic order", "program": "dft", "known_error": "In our tests on magnetic insulators, nearly all with a U, PBEsol's electronic permittivity on its own structures was typically 17% above the measured one (17 crystals, whose mean errors ran from 5 to 40%), and in CrN, where it stood in as it does here, both permittivities were about 35% above those of one measured film."}, "notes": ["The indices and the reflectance, at normal incidence, hold well below the gap and above the vibrations, and the polarisability is by Clausius and Mossotti's relation. A single permittivity is a mean over directions, and the single index and the reflectance follow from the mean electronic permittivity. The principal indices are listed lowest first, and the birefringence is their spread.", "Tensors have x along a and y in the plane of a and b, and a Born tensor is that of the atom at its site's listed position, with a row for each direction of the field. An element's sites are numbered in the structure's order.", "The listed frequencies are harmonic, at Γ and transverse, with each degenerate set given once. Stability away from Γ wasn't calculated.", "The remaining notes are on the crystal's structure and ground state.", "r²SCAN can choose the wrong magnetic order, or give one to a crystal that really has none."], "caution": "Some of these results are doubtful; see the notes after them.", "structure": {"cell": {"a": 21.28, "b": 3.508, "c": 16.439, "beta": 99.82}, "sites": [["K", "2a", 0, 0, 0], ["K", "4i", 0.3046, 0, 0.4074], ["Cr", "2d", 0, 0.5, 0.5], ["Cr", "4i", 0.0308, 0, 0.7527], ["Cr", "4i", 0.0899, 0, 0.3663], ["Cr", "4i", 0.2079, 0, 0.0713], ["Cr", "4i", 0.3328, 0, 0.1792], ["Cr", "4i", 0.3488, 0, 0.7761], ["S", "4i", 0.076, 0, 0.2178], ["S", "4i", 0.0787, 0, 0.5075], ["S", "4i", 0.1357, 0, 0.7266], ["S", "4i", 0.2064, 0, 0.9241], ["S", "4i", 0.2267, 0, 0.2183], ["S", "4i", 0.3327, 0, 0.6239], ["S", "4i", 0.3657, 0, 0.9259], ["S", "4i", 0.4379, 0, 0.1512], ["S", "4i", 0.4955, 0, 0.6469]], "relaxed_in": "r²SCAN", "starting_structure": "a calculated one from the Materials Project"}, "values": {"static_permittivity": 14.0, "electronic_permittivity": 9.53, "ionic_permittivity": 4.51, "refractive_index": 3.09, "principal_refractive_indices": [2.871, 3.077, 3.296], "birefringence": 0.426, "reflectance_below_the_gap": 0.261, "electronic_polarisability_Å3_per_formula_unit": 107, "static_permittivity_tensor": [[13.4, 0, -0.4], [0, 15.5, 0], [-0.4, 0, 13.2]], "electronic_permittivity_tensor": [[9.22, 0, -0.49], [0, 10.9, 0], [-0.49, 0, 8.49]], "born_charges_e": [{"site": "K1", "mean": 1.49, "tensor": [[1.67, 0, -0.05], [0, 1.07, 0], [0.06, 0, 1.72]]}, {"site": "K2", "mean": 1.46, "tensor": [[1.63, 0, 0.32], [0, 1.03, 0], [0.34, 0, 1.72]]}, {"site": "Cr1", "mean": 2.36, "tensor": [[1.42, 0, -0.52], [0, 2.91, 0], [-1.86, 0, 2.74]]}, {"site": "Cr2", "mean": 2.45, "tensor": [[2.87, 0, 0.73], [0, 2.81, 0], [0.89, 0, 1.68]]}, {"site": "Cr3", "mean": 2.31, "tensor": [[1.98, 0, -0.7], [0, 3.07, 0], [-0.55, 0, 1.89]]}, {"site": "Cr4", "mean": 2.31, "tensor": [[1.77, 0, -0.61], [0, 3.06, 0], [-0.45, 0, 2.1]]}, {"site": "Cr5", "mean": 2.49, "tensor": [[3.06, 0, 0.71], [0, 3.0, 0], [0.97, 0, 1.41]]}, {"site": "Cr6", "mean": 2.31, "tensor": [[2.1, 0, -1.31], [0, 2.78, 0], [-1.09, 0, 2.07]]}, {"site": "S1", "mean": -1.71, "tensor": [[-2.51, 0, 0.71], [0, -1.26, 0], [0.45, 0, -1.36]]}, {"site": "S2", "mean": -1.71, "tensor": [[-1.39, 0, 0.18], [0, -1.99, 0], [0.72, 0, -1.75]]}, {"site": "S3", "mean": -1.47, "tensor": [[-1.65, 0, -0.12], [0, -1.74, 0], [-0.24, 0, -1.01]]}, {"site": "S4", "mean": -2.08, "tensor": [[-1.3, 0, -0.43], [0, -3.08, 0], [-0.24, 0, -1.86]]}, {"site": "S5", "mean": -1.79, "tensor": [[-2.64, 0, 0.69], [0, -1.36, 0], [0.27, 0, -1.37]]}, {"site": "S6", "mean": -1.67, "tensor": [[-1.56, 0, 0.3], [0, -1.9, 0], [0.11, 0, -1.57]]}, {"site": "S7", "mean": -1.33, "tensor": [[-1.13, 0, 0.34], [0, -1.69, 0], [0.18, 0, -1.17]]}, {"site": "S8", "mean": -1.46, "tensor": [[-1.6, 0, -0.08], [0, -1.74, 0], [-0.26, 0, -1.05]]}, {"site": "S9", "mean": -2.03, "tensor": [[-1.16, 0, -0.46], [0, -2.97, 0], [-0.19, 0, -1.96]]}], "infrared_active_frequencies_cm-1": [66, 66, 71, 76, 80, 89, 98, 100, 107, 108, 125, 132, 147, 152, 155, 163, 164, 190, 206, 212, 234, 254, 254, 256, 259, 267, 280, 283, 285, 287, 296, 301, 305, 306, 306, 312, 320, 324, 327, 338, 340, 345, 352, 353, 356, 368, 377, 389], "permittivity_that_each_adds": [0.09, 0.1, 0.47, 0.07, 0.14, 0.25, 0.08, 0.04, 0.13, 0.02, 0.14, 0.04, 0.06, 0.0, 0.21, 0.03, 0.0, 0.01, 0.02, 0.03, 0.04, 0.17, 0.04, 0.11, 0.11, 0.02, 0.06, 0.0, 0.04, 0.08, 0.08, 0.03, 0.27, 0.08, 0.05, 0.25, 0.12, 0.04, 0.22, 0.05, 0.03, 0.12, 0.2, 0.2, 0.05, 0.04, 0.02, 0.06], "other_optical_frequencies_cm-1": [43, 52, 88, 88, 99, 107, 107, 113, 116, 127, 150, 155, 155, 160, 162, 192, 211, 223, 242, 250, 259, 261, 261, 265, 278, 280, 284, 288, 297, 299, 303, 305, 306, 314, 322, 328, 330, 339, 341, 349, 352, 353, 363, 375, 388], "highest_polar_longitudinal_frequency_cm-1": 398}, "ground_state": {"method": "r²SCAN", "program": "dft", "energy_above_hull_meV_per_atom": 0, "magnetic_order": "antiferromagnetic"}, "notes_on_the_results": {"notes": ["Perturbation theory here doesn't take r²SCAN with spin, so the electronic permittivity is PBEsol+U's, on the same structure. HSE06 gave no electronic permittivity. One of its runs stopped before its end. So PBEsol stood in for HSE06, with a U of 2.8 eV on Cr. In our tests PBEsol+U's value was 8 to 34% above HSE06's in seven magnets, and 81% in one with a narrow gap, so it doesn't compare well with another crystal's in HSE06.", "Of the 4.51 that the ions add to the mean permittivity, 0.47 comes from the vibration at 71 cm⁻¹ (kinetic energy 77% K, 12% S and 10% Cr). The lowest vibration that adds 0.1 or more is at 66 cm⁻¹ (38% K, 32% S and 30% Cr), and adds 0.10. The polar vibrations' mean frequency, weighted by what each adds and taken over inverse squares, is 130 cm⁻¹. That leaves out those under 66 cm⁻¹, which together add only 0.09.", "The lowest optical vibration's kinetic energy is 50% S and 49% Cr, and the highest one's 73% S and 27% Cr.", "With so narrow a gap the electronic permittivity can be far off.", "The structure's symmetry forbids piezoelectricity.", "For comparison, the crystal was relaxed again and calculated wholly in PBEsol, with a U of 2.8 eV on Cr. Its volume there is 1.5% smaller. Its gap on the k-mesh is then 1.13 eV. That gives a mean electronic permittivity of 9.65 and a static one of 13.9, with the lowest vibration at 40 cm⁻¹. That relaxation, and any run in PBEsol with phonons or Berry phases, count in this record's times, but not in its values.", "The remaining notes are on the crystal's structure and ground state.", "Without a U, the gap in r²SCAN of a compound with moments on an open d shell can be several times too narrow."]}, "run_times": {"this_property": ["r²SCAN finite-difference Γ-point phonons with their ground state (64 atoms, 20 k-points, spin-polarised): 2.4 h on 16 vCPUs (Intel Xeon).", "r²SCAN single point with Berry-phase polarisation, 33 runs (64 atoms, 66 k-points, spin-polarised): 1.8 to 10 min each on 16 vCPUs, summing to 3.5 h.", "r²SCAN single point with Berry-phase polarisation, 32 runs (64 atoms, 66 k-points, spin-polarised): 4.0 to 8.8 min each on 32 vCPUs (Intel Xeon), summing to 3.0 h.", "HSE06 single point (64 atoms, 8 k-points, spin-polarised): 4.7 min on 16 vCPUs (Intel Xeon).", "HSE06 DFPT permittivity and Born charges with their ground state, unfinished (64 atoms, 8 k-points, spin-polarised): 13 h on 32 vCPUs (Intel Xeon).", "PBEsol+U single point, 3 runs (64 atoms, spin-polarised): from 15 s (10 k-points) to 78 s (42 k-points) on 16 vCPUs (Intel Xeon), summing to 2.5 min.", "PBEsol+U single point with band energies, 6 runs (64 atoms, 42 k-points, spin-polarised): from 1.9 min (bands at 30 k-points) to 4.0 min (bands at 49 k-points) on 16 vCPUs, summing to 18 min.", "PBEsol+U DFPT permittivity and Born charges with their ground state (64 atoms, 20 k-points, further k-points of its own for the field's response, spin-polarised): 13 min on 16 vCPUs (Intel Xeon).", "PBEsol+U relaxation (64 atoms, 10 k-points, spin-polarised, 5 steps): 63 s on 16 vCPUs (Intel Xeon).", "PBEsol+U DFPT Γ-point phonons, permittivity and Born charges with their ground state (64 atoms, 28 k-points, further k-points of its own for the field's response, spin-polarised): 2.3 h on 16 vCPUs (Intel Xeon).", "Together these used 652 vCPU-hours."]}}